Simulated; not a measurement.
{"formula": "NiCO3", "space_group": "R-3c", "property": "relaxed structure and ground state", "method": {"name": "LAK", "program": "VASP 6.6.1", "in_general": "The crystal is relaxed with density functional theory in VASP, a plane-wave PAW code, using LAK, a meta-GGA functional, with spin. DFT starts from a learned potential's guess (PET-MAD or PET-OMat) where that lies near the starting structure, and from the starting structure too where the guess goes far. A few collinear magnetic orders are tried wherever a moment survives, and the relaxation keeps the starting symmetry unless such an order lowers it. All this is at 0 K, for perfectly ordered crystals, without zero-point energy, spin–orbit coupling, a Hubbard U or long-range dispersion forces. VASP gives the energies, forces and stresses, and our own optimiser moves the atoms and the cell, with the stress corrected for the finite cutoff."}, "values": {"volume_Å3_per_atom": 9.21, "density_g_per_cm3": 4.28, "formation_energy_eV_per_atom": -1.555, "band_gap_eV": 3.43, "least_direct_gap_eV": 3.45, "magnetic_order": "antiferromagnetic", "net_spin_moment_μB_per_formula_unit": 0.0, "largest_atomic_spin_moment_μB": 1.71}, "structure": {"cell": {"a": 4.635, "c": 14.845}, "sites": [["Ni", "6b", 0, 0, 0], ["C", "6a", 0, 0, 0.25], ["O", "18e", 0.2777, 0, 0.25]], "relaxed_in": "LAK", "starting_structure": "a measured one from the Crystallography Open Database", "before_relaxation": {"space_group": "R-3c", "cell": {"a": 4.612, "c": 14.735}, "sites": [["Ni", "6b", 0, 0, 0], ["C", "6a", 0, 0, 0.25], ["O", "18e", 0.2799, 0, 0.25]]}}, "measured": ["Measured at an unlisted temperature: a = 4.612 Å and c = 14.735 Å (Pertlik, Acta Crystallographica C, 1986; COD 9007712). The relaxed volume is 1.8% larger. In the measured cell, the relaxed fractional coordinates put every atom within 0.01 Å of its measured place."], "notes_on_the_results": {"notes": ["Relaxed NiCO₃: space group R-3c, 10 atoms in the primitive cell, 9.21 Å³ per atom, 4.28 g/cm³", "Neighbours: Ni has 6 O at 2.09 Å [NiO₆ octahedron]. C has 3 O at 1.29 Å. O has 1 C at 1.29 Å and 2 Ni at 2.09 Å. The shortest Ni–Ni distance is 3.64 Å.", "Formation energy: −1.555 eV per atom, from ferromagnetic fcc Ni (space group Fm-3m), graphite (space group P6_3/mmc) and O₂ molecules.", "Magnetism: antiferromagnetic, with no net moment. Spins are opposed in all of the Ni–Ni pairs at 3.64 Å and in none at 4.63 Å. The spins form alternating (001) layers, 2.5 Å apart. The moments within atomic spheres, whose radii are about 0.4 of each atom's shortest bond and so grow with it, are Ni ±1.71 μB.", "This is the lowest state found from seven collinear starts. On the structure relaxed from parallel spins, rougher runs with fewer k-points give the states these energies in meV per Ni, by the share of Ni–Ni pairs that are opposed: 2/3 at 3.64 Å and 2/3 at 4.63 Å, −8.7; this order (all at 3.64 Å and none at 4.63 Å), −6.7; half at 3.64 Å and none at 4.63 Å, −4.1; 1/3 at 3.64 Å and 2/3 at 4.63 Å, −3.7; parallel, 0. With each relaxed and with the full k-points, this state lies 6.6 meV per Ni below parallel spins. The order that is lowest in the list ends 3.4 meV per Ni above this one. In the rougher runs, another order has nearly this one's energy, and a gap in LAK that is about 0.4 eV narrower. The list leaves out further states, from −2.5 up.", "Band gap (LAK): 3.43 eV, indirect, from a point near k = (0.2, 0.2, 1) to a point near k = (0.02, 0.38, 0.44). The least direct gap is 3.45 eV, at the zone-boundary point k = (0, 0.5, 1). Here k is in the reciprocal axes of the conventional cell."]}, "run_times": {"this_calculation": ["VASP, LAK single point, 10 runs: from 85 s (10 atoms, 4×4×4 k-mesh, light settings) to 11 min (20 atoms, 32 k-points, spin-polarised, light settings) on 4 vCPUs, summing to 62 min.", "VASP, LAK single point, 3 runs (spin-polarised): from 2.8 min (10 atoms, 256 k-points) to 38 min (20 atoms, 120 k-points) on 16 vCPUs, summing to 49 min.", "The learned potential PET-OMat, finite-difference Hessian to precondition DFT's relaxation, 6 runs: from 11 s to 15 s (both of those: 10 atoms) on 4 vCPUs, summing to 77 s.", "VASP, LAK relaxation, 6 runs (spin-polarised, 3 steps): from 3.4 min (10 atoms, 4×4×4 k-mesh) to 61 min (20 atoms, 120 k-points) on 16 vCPUs, summing to 1.8 h.", "VASP, LAK single point with band energies (10 atoms, 256 k-points, bands at 243 k-points, spin-polarised): 7.8 min on 16 vCPUs (Intel Xeon).", "Together these used 48 vCPU-hours."]}}